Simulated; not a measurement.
{"formula": "YMnO3", "space_group": "P6_3/mmc", "property": "Bader charges", "method": {"name": "r²SCAN+U (U = 1.7 eV on Mn), with Bader's analysis of the density", "program": "our DFT code", "known_error": "In our tests on over 100 crystals, our DFT code's and VASP's mean charges of an element differed by 0.01 e in the median, and by about 0.3 e at most, in perchlorates, where our DFT code's match a calculation with all the electrons."}, "notes": ["A Bader charge is not an oxidation state: in a salt it's usually smaller, and in an alloy it also counts how the atoms share the space.", "Our own script averages the atoms' charges, and gives any maximum of the density on a bond between two like atoms of a non-metal or metalloid to those atoms.", "The remaining notes are on the crystal's structure and ground state.", "A real form can lie above another if it is made at high pressure or temperature. DFT can also misrank two forms, as r²SCAN puts rutile above anatase, and hcp Co above bcc.", "In our tests on oxides, the gap in r²SCAN with a U missed measured ones by 0.5 eV on average, and was about as often too wide as too narrow.", "r²SCAN+U can choose the wrong magnetic order, or give one to a crystal that really has none."], "caution": "The crystal's structure or ground state is in some doubt; see the notes after the results.", "structure": {"cell": {"a": 3.582, "c": 11.252}, "sites": [["Y", "2a", 0, 0, 0], ["Mn", "2c", "1/3", "2/3", 0.25], ["O", "2b", 0, 0, 0.25], ["O", "4f", "1/3", "2/3", 0.0846]], "relaxed_in": "r²SCAN+U (U = 1.7 eV on Mn)", "starting_structure": "a calculated one from the Materials Project"}, "values": {"mean_charges_e": {"Y": 2.26, "Mn": 1.79, "O": -1.35}, "mean_basin_volumes_Å3": {"Y": 12.0, "Mn": 9.4, "O": 13.7}}, "ground_state": {"method": "r²SCAN+U", "program": "our DFT code", "energy_above_hull_meV_per_atom": 22, "magnetic_order": "antiferromagnetic"}, "notes_on_the_results": {"notes": ["The remaining notes are on the crystal's structure and ground state.", "The crystal lies 22 meV per atom above another structure of this formula, a measured one (COD 2011820) in space group P6_3cm.", "In its magnetic order, a distortion strains the crystal by up to 0.3%, which is averaged out in the structure that is given."]}, "run_times": {"this_property": ["Our DFT code, r²SCAN+U single point with Bader charges (20 atoms, 490 k-points, spin-polarised): 41 s on 16 vCPUs (AMD EPYC)."]}}